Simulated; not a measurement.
{"formula": "CeNiBi2", "space_group": "P4/nmm", "property": "magnetic ground state among collinear orders", "method": {"name": "r²SCAN+rVV10", "program": "dft", "known_error": "On compounds of Ce, Yb and the actinides in our tests, it told rightly whether a magnet has a net moment or is an antiferromagnet in 29 of 41, and gave moments to 30 of 43 that have no magnetic order. Its competing phases and elements may have used any of our builds. Put on one zero, their energies agreed within 0.13 meV per atom in nine of ten, but about one magnetic run in fifty ended in another state."}, "notes": ["The moments are spins alone, and a site's is that within a sphere whose radius is about 0.4 of its atom's shortest bond.", "The values with spin–orbit coupling rest on a further run, with no atom moved and the spins started along c. All the others leave it out. A small change in Ce's spin doesn't show that the coupling matters little.", "r²SCAN leaves the 4f electron of trivalent Ce at the Fermi level, which can make an insulator a metal. A partly filled 4f shell has several states in r²SCAN, and a calculation can end in one that is up to 0.1 eV per atom above the lowest.", "r²SCAN+rVV10 can give a metal moments that are too large, or that the real one lacks, and can choose the wrong order.", "The moment on Ce is the spin alone, without the orbital moment, which opposes the spin and is usually larger."], "caution": "Some of these results are doubtful; see the notes after them.", "structure": {"origin_choice": 2, "cell": {"a": 4.537, "c": 9.69}, "sites": [["Ce", "2c", 0.25, 0.25, 0.2286], ["Ni", "2a", 0.75, 0.25, 0], ["Bi", "2b", 0.75, 0.25, 0.5], ["Bi", "2c", 0.25, 0.25, 0.86]], "relaxed_in": "r²SCAN+rVV10", "starting_structure": "a calculated one from the Open Quantum Materials Database"}, "values": {"magnetic_order": "antiferromagnetic", "kind_of_order_is_decided_in_this_method": true, "net_moment_μB_per_formula_unit": 0.0, "site_moments_μB": {"Ce": [0.96, -0.96], "Ni": [0.06, -0.06]}, "with_spin_orbit": {"sizes_of_spin_moments_μB": {"Ce": 0.95}}, "without_it_on_the_same_k_points": {"sizes_of_spin_moments_μB": {"Ce": 0.96}}, "list_of_orders_from_another_structure_or_filling": [{"order": "spins opposed in half of the Ce–Ce pairs at 4.53 Å, half at 5.42 Å and half at 6.14 Å", "energy_meV_per_magnetic_atom": -75}, {"order": "spins opposed in all of the Ce–Ce pairs at 4.53 Å, half at 5.42 Å and half at 6.14 Å", "energy_meV_per_magnetic_atom": -35}, {"order": "the ground state's order (spins opposed in none of the Ce–Ce pairs at 4.53 Å, all at 5.42 Å and all at 6.14 Å)", "energy_meV_per_magnetic_atom": -19.1}, {"order": "spins opposed in none of the Ce–Ce pairs at 4.53 Å, all at 5.42 Å and none at 6.14 Å", "energy_meV_per_magnetic_atom": -10.2}, {"order": "parallel spins", "energy_meV_per_magnetic_atom": 0}]}, "ground_state": {"method": "r²SCAN+rVV10", "program": "dft", "energy_above_hull_meV_per_atom": 22}, "notes_on_the_results": {"notes": ["By their coarse meshes of k-points, the list's energies can be several meV off.", "Spins are parallel out to 4.54 Å, and opposed in all of the Ce–Ce pairs at 5.47 Å and in all at 6.16 Å. The spins form alternating (001) layers, 4.4 to 5.3 Å apart.", "This is the lowest state found from seven collinear starts. The list's distances and energies, per Ce, are from rougher runs with fewer k-points, on the structure to which parallel spins first relaxed. With the two compared states relaxed and with the full k-points, this state lies 10.9 meV per Ce below parallel spins. The order that is lowest in the list ends 4.6 meV per Ce above this one. The list leaves out further states, from −8.0 up.", "Parallel spins gain 71 meV per Ce by a distortion that changes the crystal's symmetry, to which an opposed order led, and the comparison allows for that. Much of that gain may come from another filling of the f orbitals, and not from the atoms' moves.", "The list is from before parallel spins gained 71 meV per Ce, so its differences hold much of that gain, and aren't couplings of the spins."]}}